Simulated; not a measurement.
{"subject": "Diffusion of one Ru adatom at an A step (with a square microfacet), with Ti in every third site of its edge, of Ru(0001)", "series": ["Ru adatoms at an A step (with a square microfacet) of Ru(0001), with a solute in its edge, in which the solute changes"], "substrate": "The cell has Ru₁₀₇Ti and one adatom, in 8.07 × 19.12 Å at 90°, and is 24.5 Å high. It was cut from the hcp crystal (a = 2.691 Å in PBEsol, and r²SCAN+rVV10's c/a of 1.577), with close-packed rows along x, and its lowest 54 atoms are held. The slab is the vicinal (1 0 -1 8) face, whose straight steps have no kinks and lie only four or five rows apart. The added element's arrangement is a chosen model, and wasn't compared with others, such as mixed, clustered or misfitted ones. The clean slab was relaxed in each semilocal method, also from one random shake, which found nothing lower by over 0.02 eV. No other reconstruction was tried, whatever the real face does.", "method": {"PBEsol": "Plane-wave PAW in the DFT code, with a cutoff of 420 eV (the middle of a smooth one), 4 × 2 k-points shifted off Γ, Gaussian smearing of 0.15 eV extrapolated to zero, and a dipole correction. Spin is collinear, with a free moment. Each site and saddle is converged to 0.03 eV/Å on DFT's own forces, and each saddle's DFT curvature along its path is negative or nearly zero, unless a doubt says otherwise. Forces had an SCF tolerance of 1e-6 eV an atom, which is looser than the default. Each energy had the default, and the program's search for lower electronic states. In a magnetic slab that search keeps the order of the slab's moments.", "r²SCAN+rVV10": "Converged in the same way at its own lattice constant (+0.2%), with a cutoff of 450 eV. Its points began at PBEsol's, and it had no search of its own for other sites or paths.", "RPBE": "Converged in the same way at its own lattice constant (+1.6%), with a cutoff of 420 eV. Its points began at PBEsol's, and it had no search of its own for other sites or paths.", "search": "The learned potential PET-MAD-S v1.6.0 and then PET-OMAD-S v1.0.0, corrected to this case's 70 PBEsol points, proposed the structures. From 30 unlike places it found 13 sites and traced 13 paths between sites, and 6 exchanges with one surface atom, of which DFT followed the lowest if it came within about 0.6 eV of the hops. Every energy here is DFT's, but which sites a saddle joins, and the stability of each point in other directions, rest on that corrected potential.", "left_out": "The energies have no zero-point or thermal part, and no spin–orbit coupling. The cell is neutral, and the surface has no defects but those named."}, "known_errors": ["Against 5 measured barriers along steps, r²SCAN+rVV10's median error is 35% (0.27 eV), and against 10 measured Ehrlich–Schwoebel barriers it is 0.15 eV (120% of their mean size), with 0.68 eV the worst. PBEsol's are 39% and 136%, and RPBE's 30% and 98%. Always guessing the median measured value would err by 18% and 0.05 eV (44%), so both miss our marks. It was noticed afterwards that one measured descent probably counts from a trap at the step's brink. Counted so, r²SCAN+rVV10's median error falls to 0.10 eV (85%), which still misses. Real steps have kinks, at which descent can be easier. On flat faces, mostly of metals, r²SCAN+rVV10's barriers have a median error of 26% against 87 measurements, which misses our mark of 20%.", "Against 26 measured adsorption energies of metal atoms, nearly all on metals, r²SCAN+rVV10's median error is 26% (0.53 eV; always guessing the measured median gives 15%), and it binds too strongly in 21. That misses our mark of 10%.", "A harder search from other starts, begun on another potential, was made for 7 random cases of this sort (1 slower one had not ended, and may do worse). It changed none of 27 barriers by over 0.03 eV, and 1 more had a value in only one of the searches. Rearranged structures are only met by chance, and it met one over 0.1 eV below the usual search's lowest in none of those cases.", "In 4 random cases at steps, one more layer with a finer k-mesh and more vacuum changed barriers by a mean of 0.02 eV (4% of their mean size) and at most 0.05 eV, and adsorption energies by a mean of 0.01 eV (1% or less of their mean size) and at most 0.01 eV. It changed one case's Ehrlich–Schwoebel barriers by more, from +0.09 to -0.06 eV by a hop, and from -0.07 to -0.16 by exchange. Wider terraces weren't tried. "], "meanings": "An adsorption energy is from the clean slab and the free atom, and is negative where the atom binds. The terrace's hop runs along the step, between the first and second rows behind the edge's own. A barrier for descending counts from the lowest site at the brink, or from the terrace's if the brink has none. An Ehrlich–Schwoebel barrier is the descent's saddle less that of the terrace's hop. In an exchange the adatom takes the place of an atom of the edge, and pushes it out to the step's foot. Exchange on the terrace and along the foot isn't covered, though on some (100) faces it is the terrace's easier move.", "doubts": ["Some of these results are doubtful; see the notes after them."], "energies_eV": {"barrier for hopping along the step's foot": {"PBEsol": 1.28, "r²SCAN+rVV10": 1.217, "RPBE": 1.092}, "barrier for descending by a hop": {"PBEsol": 1.208, "r²SCAN+rVV10": 0.983, "RPBE": 1.019}, "barrier for descending by exchange": {"PBEsol": 0.284, "r²SCAN+rVV10": 0.288, "RPBE": 0.41}, "energy at the step's foot, from the terrace": {"PBEsol": -1.258, "r²SCAN+rVV10": -1.228, "RPBE": -1.012}, "adsorption energy at the step's foot": {"PBEsol": -7.457, "r²SCAN+rVV10": -6.416, "RPBE": -5.761}, "adsorption energy in the rearranged structure": {"PBEsol": -7.72}}, "agreement_between_methods": ["The barrier for hopping along the step's foot spans 0.188 eV among these 3 methods, or 16% of their mean size.", "The adsorption energy at the step's foot spans 1.696 eV among these 3 methods, or 26% of their mean size.", "Of descent by a hop and descent by exchange, descent by exchange is lower in PBEsol, r²SCAN+rVV10 and RPBE.", "They agree on the sign of each energy that more than one of them gives."], "rates_per_second": {"about": "At 25, 100, 250 and 400 °C, for crossing one copy of that saddle from the site that its barrier counts from, by transition-state theory with no tunnelling or recrossing. Every method takes PBEsol's prefactors, which treat the adatom alone, on a held slab, as a quantum harmonic oscillator. The prefactors haven't been checked against measurements, and an error of 0.1 eV in a barrier changes a rate 49-fold at 25 °C and 5.6-fold at 400 °C.", "hopping on the terrace": {"prefactor": "3.4e12, 3.4e12, 3.4e12, 3.4e12 (from vibrations of 3.5, 3.6 and 6.7 THz at the site, and 4.0 and 6.2 THz across the saddle)", "PBEsol": "5.3e-1, 2.0e2, 1.7e5, 7.1e6", "r²SCAN+rVV10": "2.1e3, 1.5e5, 1.9e7, 2.8e8", "RPBE": "3.0e0, 8.0e2, 4.6e5, 1.5e7", "fastest_over_slowest": "4.0e3, 7.5e2, 1.1e2, 39"}, "hopping along the step's foot": {"prefactor": "4.5e12, 4.5e12, 4.4e12, 4.4e12 (from vibrations of 3.9, 3.9 and 6.1 THz at the site, and 3.5 and 6.1 THz across the saddle)", "PBEsol": "1.0e-9, 2.3e-5, 2.1e0, 1.2e3", "r²SCAN+rVV10": "1.2e-8, 1.6e-4, 8.4e0, 3.4e3", "RPBE": "1.6e-6, 8.0e-3, 1.3e2, 3.0e4", "fastest_over_slowest": "1.5e3, 3.5e2, 65, 26"}, "descending by a hop": {"prefactor": "3.6e12, 3.6e12, 3.5e12, 3.5e12 (from vibrations of 3.0, 3.2 and 6.6 THz at the site, and 3.0 and 6.0 THz across the saddle)", "PBEsol": "1.4e-8, 1.7e-4, 8.2e0, 3.2e3", "r²SCAN+rVV10": "8.7e-5, 1.9e-1, 1.2e3, 1.5e5", "RPBE": "2.1e-5, 6.1e-2, 5.4e2, 8.3e4", "fastest_over_slowest": "6.4e3, 1.1e3, 1.5e2, 48"}, "descending by exchange": {"prefactor": "3.4e12, 3.4e12, 3.4e12, 3.4e12 (assumed to be that for hopping on the terrace, so these rates may be tenfold off or more)", "PBEsol": "5.4e7, 5.0e8, 6.2e9, 2.5e10", "r²SCAN+rVV10": "4.6e7, 4.4e8, 5.7e9, 2.4e10", "RPBE": "4.0e5, 9.9e6, 3.8e8, 2.9e9", "fastest_over_slowest": "1.3e2, 50, 16, 8.8"}}, "sites_and_saddles_in_PBEsol": {"terrace site": {"nearest_neighbours_A": "1 Ru at 2.35, 2 Ru at 2.36", "distance_beyond_the_edge's_row_A": -3.01, "height_over_the_edge's_row_A": 1.73, "most_displaced_atom_of_the_slab": "Ru, by 0.15 Å", "adatom's_Bader_charge_e": -0.08, "adatom's_Hirshfeld_moment_muB": 0.0, "change_in_the_work_function_eV": -0.26, "atoms_around_the_adatom_A": "Ru 0.00 0.00 0.00; Ru 0.00 -1.26 -1.98; Ru 1.43 1.23 -1.42; Ru -1.43 1.23 -1.42; Ru -2.70 -1.10 -2.00; Ru 2.70 -1.10 -2.00; Ru 0.00 0.88 -3.67; Ti 0.00 3.64 -1.04"}, "saddle on the terrace": {"nearest_neighbours_A": "2 Ru at 2.30, 1 Ru at 2.62", "distance_beyond_the_edge's_row_A": -3.45, "height_over_the_edge's_row_A": 1.72, "most_displaced_atom_of_the_slab": "Ru, by 0.29 Å", "adatom's_Bader_charge_e": -0.07, "adatom's_Hirshfeld_moment_muB": 0.0, "change_in_the_work_function_eV": -0.22, "adatom's_rough_share_of_the_motion_along_the_path": 0.88, "atoms_around_the_adatom_A": "Ru 0.00 0.00 0.00; Ru 0.53 1.81 -1.32; Ru -1.03 -0.82 -1.89; Ru 1.74 -0.73 -1.81; Ru -2.31 1.60 -1.38; Ru 3.11 1.61 -1.40; Ru 0.36 -2.96 -2.42; Ru -0.94 1.30 -3.56; Ru -0.98 3.82 -0.93; Ru 1.72 1.32 -3.57; Ru 0.37 -0.95 -4.07"}, "site at the brink": {"energy_over_the_terrace_site_eV": 0.066, "nearest_neighbours_A": "1 Ti at 2.30, 1 Ru at 2.36, 1 Ru at 2.39", "distance_beyond_the_edge's_row_A": -0.58, "height_over_the_edge's_row_A": 1.67, "most_displaced_atom_of_the_slab": "Ti, by 0.16 Å", "adatom's_Bader_charge_e": -0.35, "adatom's_Hirshfeld_moment_muB": 0.0, "change_in_the_work_function_eV": -0.11, "atoms_around_the_adatom_A": "Ru 0.00 0.00 0.00; Ti -1.37 1.21 -1.39; Ru 1.50 1.04 -1.48; Ru 0.05 -1.33 -1.99; Ru -2.64 -1.21 -1.98; Ru 2.76 -1.21 -1.99; Ru 0.06 0.78 -3.61"}, "saddle of the descent by a hop": {"energy_over_the_terrace_site_eV": 1.275, "nearest_neighbours_A": "2 Ru at 2.30", "distance_beyond_the_edge's_row_A": 0.86, "height_over_the_edge's_row_A": 1.7, "most_displaced_atom_of_the_slab": "Ti, by 0.05 Å", "adatom's_Bader_charge_e": -0.04, "adatom's_Hirshfeld_moment_muB": 0.91, "cell's_moment_muB": 0.94, "change_in_the_work_function_eV": -0.2, "adatom's_rough_share_of_the_motion_along_the_path": 0.89, "atoms_around_the_adatom_A": "Ru 0.00 0.00 0.00; Ru 1.34 -0.47 -1.81; Ru -1.34 -0.47 -1.81; Ru 0.00 -2.61 -2.34; Ru 1.37 1.67 -3.43; Ru -1.37 1.67 -3.43; Ru 0.00 -0.61 -4.02"}, "saddle of the descent by exchange": {"energy_over_the_terrace_site_eV": 0.351, "nearest_neighbours_A": "1 Ti at 2.16, 1 Ru at 2.47", "distance_beyond_the_edge's_row_A": -0.44, "height_over_the_edge's_row_A": 1.04, "most_displaced_atom_of_the_slab": "Ti, by 1.23 Å, with its neighbours 1 Ru at 2.16, 1 Ru at 2.33, 1 Ru at 2.53 Å", "adatom's_Bader_charge_e": -0.37, "adatom's_Hirshfeld_moment_muB": 0.0, "change_in_the_work_function_eV": -0.08, "adatom's_rough_share_of_the_motion_along_the_path": 0.54, "atoms_around_the_adatom_A": "Ru 0.00 0.00 0.00; Ti 0.73 1.94 -0.60; Ru -1.23 -1.59 -1.43; Ru 1.52 -1.53 -1.40; Ru -2.47 0.65 -0.88; Ru 2.88 0.64 -0.87; Ru -1.15 0.51 -3.01; Ru 1.51 0.51 -3.02; Ru 0.12 2.87 -2.64; Ru 0.17 -1.78 -3.58"}, "site at the step's foot": {"energy_over_the_terrace_site_eV": -1.258, "nearest_neighbours_A": "2 Ru at 2.46, 2 Ru at 2.56, 1 Ru at 2.64", "distance_beyond_the_edge's_row_A": 2.28, "height_over_the_edge's_row_A": -0.07, "most_displaced_atom_of_the_slab": "Ru, by 0.08 Å", "adatom's_Bader_charge_e": -0.05, "adatom's_Hirshfeld_moment_muB": 0.0, "change_in_the_work_function_eV": -0.05, "atoms_around_the_adatom_A": "Ru 0.00 0.00 0.00; Ru 1.42 -0.13 -2.00; Ru -1.42 -0.13 -2.00; Ru 1.29 -2.16 -0.43; Ru -1.29 -2.16 -0.43; Ru 0.00 2.14 -1.54; Ru 0.00 -2.41 -2.57; Ru -2.70 2.16 -1.59; Ru 2.70 2.16 -1.59; Ru 0.00 1.10 -3.95"}, "saddle along the step's foot": {"energy_over_the_terrace_site_eV": 0.021, "nearest_neighbours_A": "1 Ti at 2.15, 1 Ru at 2.33", "distance_beyond_the_edge's_row_A": 2.33, "height_over_the_edge's_row_A": 0.07, "most_displaced_atom_of_the_slab": "Ti, by 0.25 Å", "adatom's_Hirshfeld_moment_muB": 0.0, "change_in_the_work_function_eV": -0.01, "adatom's_rough_share_of_the_motion_along_the_path": 0.95, "atoms_around_the_adatom_A": "Ru 0.00 0.00 0.00; Ti 0.00 -2.12 -0.39; Ru 0.00 -0.10 -2.33; Ru -1.34 2.12 -1.72; Ru 1.34 2.12 -1.72; Ru -2.67 -0.10 -2.16; Ru 2.67 -0.10 -2.16; Ru -2.69 -2.19 -0.59; Ru 2.69 -2.19 -0.59; Ru -1.33 -2.41 -2.72; Ru 1.34 -2.41 -2.72"}, "rearranged structure": {"energy_over_the_terrace_site_eV": -1.522, "nearest_neighbours_A": "1 Ru at 2.52, 1 Ru at 2.54, 1 Ru at 2.59, 1 Ru at 2.61, 1 Ru at 2.62, 1 Ru at 2.66, 1 Ti at 2.70, 1 Ru at 2.71", "distance_beyond_the_edge's_row_A": 0.03, "height_over_the_edge's_row_A": -0.01, "most_displaced_atom_of_the_slab": "Ti, by 2.53 Å, with its neighbours 2 Ru at 2.42, 1 Ru at 2.57, 2 Ru at 2.70 Å", "adatom's_Bader_charge_e": -0.25, "adatom's_Hirshfeld_moment_muB": 0.0, "change_in_the_work_function_eV": -0.1, "atoms_around_the_adatom_A": "Ru 0.00 0.00 0.00; Ru -1.33 -0.20 -2.12; Ru 1.36 -0.19 -2.14; Ru -1.33 -2.17 -0.48; Ru 1.37 -2.17 -0.49; Ru 0.05 2.09 -1.58; Ru -2.66 0.00 0.00; Ti -1.33 2.32 0.39; Ru 2.71 -0.01 -0.02; Ru 0.01 -2.47 -2.66; Ru -2.71 2.09 -1.58; Ru 2.71 2.10 -1.62; Ru 0.01 1.04 -4.04"}}, "clean_surface": {"work_function_eV": {"PBEsol": 4.72, "r²SCAN+rVV10": 4.7, "RPBE": 4.43}, "largest_Hirshfeld_moment_of_an_atom_muB": {"PBEsol": 0.0, "r²SCAN+rVV10": 1.01, "RPBE": 0.0}}, "free_atom": {"moment_muB": {"PBEsol": 4.0, "r²SCAN+rVV10": 4.0, "RPBE": 4.0}}, "notes_on_the_results": {"doubts": ["The search met a structure in which the atom has gone beneath the surface, or displaced or reacted with its atoms, and which is 0.26 eV lower in PBEsol. So any barriers are those of a metastable adatom. In PBEsol that structure is the exchange's end.", "For the site at the brink and saddle of the descent by a hop, the program warned in r²SCAN+rVV10 that it couldn't confirm the electronic state as the lowest.", "The clean slab is magnetic in r²SCAN+rVV10 (up to 1.01 μB on an atom), but not in PBEsol and RPBE. That magnetism may be an error of the functional, which its values then carry."]}, "run_times": ["r²SCAN+rVV10 relaxation of a bulk metal in the DFT code (2 atoms): 12 s on 8 vCPUs (AMD EPYC).", "r²SCAN+rVV10 relaxation of a clean slab (108 atoms): 335 s on one H100.", "PBEsol relaxation of a bulk metal in the DFT code (2 atoms): 8 s on 8 vCPUs (AMD EPYC).", "PBEsol relaxation of a clean slab, 2 runs (108 atoms): 21 to 36 s each on one H100.", "search for sites and paths on the learned potential PET-MAD-S v1.6.0 (109 atoms): 597 s on 8 vCPUs (Intel Xeon).", "PBEsol single points that steer the search in the DFT code, 11 runs (109 atoms): 13 to 28 s each on one H100.", "search for sites and paths on the learned potential PET-OMAD-S v1.0.0, corrected to the DFT points so far, 6 runs (109 atoms): 224 to 584 s each on 8 vCPUs (AMD EPYC, Intel Xeon).", "PBEsol points that settle a minimum, and its search for lower states, in the DFT code, 5 runs (109 atoms): 46 to 76 s each on one H100.", "PBEsol points that settle a saddle, and its search for lower states, in the DFT code, 8 runs (109 atoms): 53 to 204 s each on one H100.", "PBEsol single point of a clean slab, with the search for lower states, in the DFT code (108 atoms): 28 s on one H100.", "PBEsol states of a free atom in the DFT code (1 atoms): 14 s on 8 vCPUs (AMD EPYC).", "PBEsol single points for the adatom's vibrations in the DFT code, 6 runs (109 atoms): 24 to 48 s each on one H100.", "r²SCAN+rVV10 single point of a clean slab, with the search for lower states, in the DFT code (108 atoms): 208 s on one H100.", "r²SCAN+rVV10 states of a free atom in the DFT code (1 atoms): 40 s on 8 vCPUs (AMD EPYC).", "r²SCAN+rVV10 points that settle a minimum, and its search for lower states, in the DFT code, 3 runs (109 atoms): 168 to 359 s each on one H100.", "r²SCAN+rVV10 points that settle a saddle, and its search for lower states, in the DFT code, 7 runs (109 atoms): 239 to 533 s each on one H100.", "RPBE relaxation of a bulk metal in the DFT code (2 atoms): 8 s on 8 vCPUs (AMD EPYC).", "RPBE relaxation of a clean slab, 2 runs (108 atoms): 21 to 45 s each on one H100.", "RPBE single point of a clean slab, with the search for lower states, in the DFT code (108 atoms): 35 s on one H100.", "RPBE states of a free atom in the DFT code (1 atoms): 16 s on 8 vCPUs (AMD EPYC).", "RPBE points that settle a minimum, and its search for lower states, in the DFT code, 3 runs (109 atoms): 41 to 50 s each on one H100.", "RPBE points that settle a saddle, and its search for lower states, in the DFT code, 7 runs (109 atoms): 56 to 97 s each on one H100."]}